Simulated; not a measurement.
{"formula": "Cs3K3CaBr8", "space_group": "R-3m", "property": "electric field gradients and quadrupole couplings", "method": {"name": "r²SCAN+rVV10", "program": "dft", "known_error": "In our tests on 74 crystals, 83 quadrupole couplings of various elements lay typically 10% from the measured ones, and within 25% four times in five, though small ones can be far off."}, "notes": ["The gradients are for atoms at rest. Vzz is the tensor's principal value of largest size. A coupling is the size of eQVzz/h, for the isotope's tabulated quadrupole moment Q (Stone, IAEA, INDC(NDS)-0833, 2021). A site's number counts its element's sites in the structure's order.", "The remaining notes are on the crystal's structure and ground state.", "The gap of a halide in r²SCAN+rVV10 is typically 25 to 35% too narrow, by our tests."], "values": {"sites": {"Cs": {"Vzz_1e21_V_per_m2": -7.63, "asymmetry": 0.22, "isotope": "133Cs", "quadrupole_coupling_size_MHz": 0.633, "highest_NQR_line_MHz": 0.135}, "K": {"Vzz_1e21_V_per_m2": 0.95, "asymmetry": 0.36, "isotope": "39K", "quadrupole_coupling_size_MHz": 1.38, "highest_NQR_line_MHz": 0.704}, "Ca": {"Vzz_1e21_V_per_m2": 0.28, "asymmetry": 0.0, "isotope": "43Ca", "quadrupole_coupling_size_MHz": 0.279, "highest_NQR_line_MHz": 0.06}, "Br1": {"Vzz_1e21_V_per_m2": 1.01, "asymmetry": 0.0, "Vzz_axis": "along c", "isotope": "79Br", "quadrupole_coupling_size_MHz": 7.5, "highest_NQR_line_MHz": 3.75}, "Br2": {"Vzz_1e21_V_per_m2": 3.92, "asymmetry": 0.28, "Vzz_axis": "towards a neighbouring Ca", "isotope": "79Br", "quadrupole_coupling_size_MHz": 29.2, "highest_NQR_line_MHz": 14.8}}}, "structure": {"cell": {"a": 9.362, "c": 24.827}, "sites": [["Cs", "9d", 0.5, 0, 0.5], ["K", "9e", 0.5, 0, 0], ["Ca", "3a", 0, 0, 0], ["Br", "6c", 0, 0, 0.2599], ["Br", "18h", 0.1488, 0.8512, 0.0664]], "relaxed_in": "r²SCAN+rVV10", "starting_structure": "a calculated one from the Alexandria database"}, "ground_state": {"method": "r²SCAN+rVV10", "program": "dft", "energy_above_hull_meV_per_atom": 38, "magnetic_order": "none"}, "notes_on_the_results": {"notes": ["By Löwdin's projections, Br1's p orbital along the axis of Vzz holds 1.86 electrons, and the two across it 1.87 each on average; Br2's p orbital along the axis of Vzz holds 1.85 electrons, and the two across it 1.87 each on average. These counts move charge from anions to cations, so they compare only between sites with like neighbours, and to about 0.03 electron. In our tests an imbalance of under 0.2 electron followed the gradient poorly."]}, "run_times": {"this_property": ["r²SCAN+rVV10 single point with electric field gradients (15 atoms, 4×4×4 k-mesh): 41 s on 4 vCPUs (Intel Xeon).", "r²SCAN+rVV10 single point (15 atoms, 4×4×4 k-mesh): 56 s on 4 vCPUs (Intel Xeon).", "Together these used 6.5 vCPU-minutes."]}}